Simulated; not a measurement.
{"formula": "CuInSe2", "space_group": "I-42d", "property": "vacancy", "of": {"defect": "In vacancy", "charge": 0}, "method": {"name": "r²SCAN supercell, relaxed in a fixed cell", "program": "dft", "known_error": "In 25 pure metals the vacancy's energy was 0.3 eV from the measured one on average and up to 1.1 eV off; no alloy or metallic compound was checked, and of magnetic compounds only two oxides, whose O vacancies were 0.3 and 0.9 eV too high."}, "notes": ["The remaining notes are on the crystal's structure and ground state.", "r²SCAN puts Cu's and Ag's filled d levels too high, so such a compound's gap is typically 0.6 to 1.1 eV too narrow, and can close."], "values": {"formation_energy_with_its_atom_put_in_its_element_eV": null, "element_as": null, "change_of_net_moment_muB": null}, "structure": {"cell": {"a": 5.803, "c": 11.672}, "sites": [["Cu", "4a", 0, 0, 0], ["In", "4b", 0, 0, 0.5], ["Se", "8d", 0.2203, 0.25, 0.125]], "relaxed_in": "r²SCAN", "starting_structure": "a measured one from the Crystallography Open Database"}, "ground_state": {"method": "r²SCAN", "program": "dft", "energy_above_hull_meV_per_atom": 0, "magnetic_order": "none"}, "notes_on_the_results": {"notes": ["Its energy isn't settled. The electrons or holes that it frees crowd the bands of so small a supercell, which can make its energy far too high. In a supercell of 48 atoms that repeats every 10.9 Å, the calculation gave 2.66 eV for the vacancy, against tetragonal In (space group I4/mmm). A lone vacancy's energy in this crystal may be very different, so nothing here counts as a value. A learned potential (PET-OMat) gave DFT its first guess."]}, "run_times": {"this_property": ["The learned potential PET-OMat, relaxations of a supercell with a vacancy (47 atoms, 1 defect position): 35 s on 16 vCPUs (AMD EPYC).", "r²SCAN relaxation in a fixed cell, 2 runs (18 k-points): 7.2 min (48 atoms, 4 steps) and 13 min (47 atoms, 5 steps) on 16 vCPUs.", "r²SCAN single point, 5 runs: from 30 s (8 atoms, 840 k-points) to 24 min (47 atoms, 140 k-points) on 16 vCPUs (AMD EPYC), summing to 39 min.", "r²SCAN single point (8 atoms, 108 k-points): 26 s on 4 vCPUs (AMD EPYC).", "Together these used 16 vCPU-hours.", "Its runs, timed or not, include those on the perfect crystal, but not any shared ones behind its element's energy."]}}